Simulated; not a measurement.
{"formula": "NiPd12Pt3", "space_group": "P4/mmm", "property": "orbital make-up of the electronic states", "method": {"name": "r²SCAN, with Löwdin's projections of the states", "program": "our DFT code", "known_error": "In our tests on 61 crystals, our DFT code and VASP agreed within 0.05 eV on a centre and 1 point on a share nine times in ten, but another choice of orbitals often changes a share by 10 to 60% of itself, and typically moves a centre by 0.1 eV, or by 0.3 for an early metal's d and 0.7 for a metal's p."}, "notes": ["Our DFT code projects the states on free atoms' orbitals, made orthogonal by Löwdin's method, and our own script averages over energy, so counts and shares are approximate.", "A shell's centre is the mean energy of the middle 80% of its filled states, over all its element's atoms, and its marks are the means around their 10% and 90% points. Its count includes its share of the bonds, so a formally empty shell has one too.", "Energies are from the Fermi level, and states are counted down to −12 eV. A shell may have gaps between its marks, so its centre is a mean and needn't be a level. Weight in a distant band can pull a mark far out, and the centre too.", "Densities of states are of both spins, and are converged to about 5%, except beside narrow peaks and in dips. Those at the Fermi level are averaged over about 0.1 eV, so beside a steep edge they take in its tail.", "The rest of the states lies in shells that aren't named, such as most elements' outer s, or in no orbital, as between the atoms. Most metals' empty p shells aren't projected on, so their neighbours' counts and shares take in part of that weight.", "These states are calculated without spin–orbit coupling, which would split Pt 5d.", "The remaining notes are on the crystal's structure and ground state.", "r²SCAN can give a metal moments that are too large, or that the real one lacks, and can choose the wrong order."], "structure": {"cell": {"a": 3.892, "c": 15.61}, "sites": [["Ni", "1a", 0, 0, 0], ["Pd", "1c", 0.5, 0.5, 0], ["Pd", "1d", 0.5, 0.5, 0.5], ["Pd", "2h", 0.5, 0.5, 0.2459], ["Pd", "4i", 0, 0.5, 0.1192], ["Pd", "4i", 0, 0.5, 0.3734], ["Pt", "1b", 0, 0, 0.5], ["Pt", "2g", 0, 0, 0.2472]], "relaxed_in": "r²SCAN", "starting_structure": "a calculated one from the Alexandria database"}, "values": {"filled_shells": {"Ni 3d": {"electrons_per_atom": 8.6, "centre_eV": -2.06, "lower_mark_eV": -4.0, "upper_mark_eV": -0.5}, "Pd 4d": {"electrons_per_atom": 9.2, "centre_eV": -2.74, "lower_mark_eV": -5.0, "upper_mark_eV": -0.6}, "Pt 5d": {"electrons_per_atom": 9.0, "centre_eV": -2.96, "lower_mark_eV": -5.1, "upper_mark_eV": -0.5}}, "states_at_the_fermi_level_per_eV_per_atom": 1.3, "mean_states_per_eV_per_atom_in_ranges_from_the_fermi_level": {"−1.5 to 0 eV": 1.68, "−0.3 to 0 eV": 1.55, "0 to 0.3 eV": 1.17, "0 to 1.5 eV": 0.51}, "shares_at_the_fermi_level_percent": {"Pd 4d": 67, "Pt 5d": 20, "Ni 3d": 8, "the rest": 5}, "states_at_the_fermi_level_per_eV_per_atom_of_its_element": {"Ni 3d": 1.71, "Pd 4d": 1.16, "Pt 5d": 1.37}}, "ground_state": {"method": "r²SCAN", "program": "our DFT code", "energy_above_hull_meV_per_atom": 28, "magnetic_order": "ferromagnetic"}, "notes_on_the_results": {"notes": ["Within 1.5 eV of the Fermi level the density of states, per eV and atom and averaged over about 0.1 eV, is highest (1.90) at −0.40 eV. Within 1.5 eV of the Fermi level it is lowest (0.22) at +1.25 eV."]}, "run_times": {"this_property": ["Our DFT code, r²SCAN single point with density of states (16 atoms, 243 k-points, 1,445-point k-mesh for the density of states, spin-polarised): 1.9 min on 16 vCPUs (Intel Xeon)."]}}